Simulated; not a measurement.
{"formula": "Rb4RuO4", "space_group": "C2/m", "property": "band gap", "method": {"name": "HSE06, without phonons or spin–orbit coupling", "program": "dft", "known_error": "In our one test on a magnet of a 4d or 5d metal HSE06's gap was about 2 eV wider than the measured one, and in 44 magnetic insulators of 3d metals it missed by 0.7 eV on average."}, "notes": ["Whether the gap is direct is judged in the zone of the magnetic cell, which is twice as large as the crystal's primitive cell and folds its bands.", "The remaining notes are on the crystal's structure and ground state.", "r²SCAN can choose the wrong magnetic order, or give one to a crystal that really has none."], "caution": "The crystal's structure or ground state is in some doubt; see the notes after the results.", "values": {"band_gap_eV": 2.06, "gap_type": "indirect", "least_direct_gap_eV": 2.12}, "structure": {"cell": {"a": 9.673, "b": 6.481, "c": 6.357, "beta": 106.44}, "sites": [["Rb", "4i", 0.1894, 0, 0.587], ["Rb", "4i", 0.3773, 0, 0.1424], ["Ru", "2a", 0, 0, 0], ["O", "8j", 0.1027, 0.2063, 0.1932]], "relaxed_in": "r²SCAN", "starting_structure": "a calculated one, made by putting other elements into a structure from the Materials Project or the Crystallography Open Database and relaxing it with the learned potential PET-OMat"}, "ground_state": {"method": "r²SCAN", "program": "dft", "energy_above_hull_meV_per_atom": 0, "band_gap_eV": 0.73, "magnetic_order": "antiferromagnetic", "kind_of_order_is_decided_in_this_method": false}, "notes_on_the_results": {"notes": ["The remaining notes are on the crystal's structure and ground state.", "The magnetic order is undecided, since the lowest states are too close to rank with confidence.", "The gap depends on the order: in r²SCAN and on the same k-points, another state, with a net moment of 2.0 μB per formula unit, has a gap that is 0.12 eV narrower.", "The ground state leaves out spin–orbit coupling, which is strong on Ru, and can change or remove the moments, and with them the order and any gap."]}, "run_times": {"this_property": ["HSE06 single point with band energies (18 atoms, 24 k-points, bands at 6 k-points, spin-polarised): 37 s on 16 vCPUs (AMD EPYC)."]}}